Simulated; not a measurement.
{"property": "formation energy and charge levels of a defect in a 2D semiconductor or insulator", "host": "monolayer SnS₂ (1T)", "formula": "SnS2", "defect": "Al on a site of Sn beside an adatom of H", "symbol": "Al_Sn–H_ad", "series": ["Atoms on a site of Sn, beside an adatom of H, in monolayer SnS₂, with what is put in changing", "Monolayers with Al on the site of a cation beside H as an adatom, with the host changing"], "method": "Plane-wave PAW DFT in our DFT code, on a free-standing monolayer that repeats only in its plane, with no symmetry and no vibrations. r²SCAN+rVV10 made 102 rough relaxations in a cell of 36 sites at one k-point, from different sites, remade bonds, random moves and net spins, and from the lowest neutral shapes among 120 relaxations in a learned potential. The search had no starts from the learned potential PET-MAD. In 3,051 other cases its starts gave a neutral form over 0.1 eV (4% of a typical gap) below the other first starts' in 1.0%, and such a form of another defect in 2.4%. That test covered only neutral states. r²SCAN+rVV10 relaxed the lowest few at each charge in the main cell of 108 sites at Γ, and HSE06, which has no dispersion here, relaxed the lowest few of those, and each charge's shape at the next. r²SCAN+rVV10 also tried HSE06's lowest. rev-vdW-DF2 relaxed only r²SCAN+rVV10's lowest, or failing that HSE06's. Each of these three functionals has its own lattice, which is held. Forces were brought under 0.025 eV/Å. The charges from −2 to +2 were tried. The screened hybrid is a single point on HSE06's structure. It is r²SCAN with a share of exact exchange that follows the sheet's calculated screening, from 13% at short range to 100% at long range. Spin–orbit coupling is only in the values that name it, which are single points with any moment along the normal. Each listed charge's lowest state in the main cell was tested by our DFT code's search for lower electronic states. A charged cell is corrected to a lone defect by our own form of the dielectric-slab correction (after Komsa and others, Phys. Rev. X 4, 031044), with r²SCAN+rVV10's static polarisabilities and the far atoms' potentials.", "lab_check_and_known_error": "This kind missed its lab check for levels, sites and ionisation energies, and passed it for the type of doping. The levels were measured by tunnelling in Mo and W dichalcogenides on substrates, while these sheets are free, and are themselves uncertain by 0.1 to 0.35 eV. With spin–orbit shifts added, HSE06's one-electron levels missed 21 measured depths by 0.30 eV on average (14% of the gap, against a mark of 10%), mostly by being shallower, and ordered 87% of clearly different pairs rightly. Its charge transition levels missed 12 by 0.29 eV (15%), the screened hybrid's by 0.27 (14%), and both ordered only 55% rightly. HSE06 had the measured type of doping in 24 of 26 cases, and the site, shape or spin in 10 of 14, some of them measured on thicker crystals, and two hosts' ionisation energies missed by 3% on average. Before doubtful measurements were set aside those were 25 of 29, 10 of 15 and, for three hosts, 6%. No formation energy was checked against a measurement. In r²SCAN+rVV10, and mostly in Mo and W dichalcogenides, a cell about twice as large moved formation energies and levels by 0.02 eV on average (under 1% of the mean energy or gap), though a shallow carrier's can move by 0.2. In that functional VASP repeated 49 formation energies to 0.02 eV on average (0.7% of their mean size), and 99 levels to under 0.01 eV (0.3% of the gap). In 59 cases from across this kind, a search with three times the starts found an HSE06 state that was over 0.1 eV lower (4% of a typical gap) at 10 of 195 charges, by up to 0.85 eV, though at none in a Mo or W dichalcogenide.", "definitions": "A defect counts as named while its guests stay near their sites and no other atom leaves its own by most of a bond. Other defects of the same atoms, such as swaps, weren't searched in full. Charge transition levels are thermodynamic, between the lowest shapes and spins found at each charge, and include the weakly screened energy of charging a sheet in vacuum. Of the band gaps, only the screened hybrid's and G₀W₀'s have that energy too, so a level just beyond another method's edge (a negative depth) can be inside a free sheet's gap. The screened hybrid's depths can be a few tenths of an eV too large, as its gap is mostly wider than G₀W₀'s and lacks spin–orbit coupling. A substrate or a dielectric would narrow the gap, and make donors and acceptors shallower. A carrier spreads over the cell if its mean weight on the outer half of the atoms is over 60% of that on all. A charge that is only such a carrier isn't counted, and a method that doesn't hold a charge has no value for its levels. A defect that is positive at mid-gap acts as a donor, and one that is negative as an acceptor, while a neutral one may still be a deep trap. There two charges are given where a level lies within 0.1 eV, and a neutral defect's spread carrier counts as given up. The screening length is 2π times the in-plane polarisability. One-electron levels are Kohn–Sham eigenvalues above that method's valence band, aligned by the far atoms with no charge correction. They're among the ten bands on either side of the last filled one, less those that spread over the cell. Without spin or spin–orbit coupling each holds two electrons. HSE06's solid reservoirs have r²SCAN+rVV10's cells, which are scaled to its own minimum unless they hold layers, chains or molecules. In a limit that is rich in one of the host's elements, the monolayer sets the other's, and no further compound is considered. A method in which the monolayer is unstable against its elements has no such limits. Heights count from the bent sheet, and nearest atoms are in Å from the defect's middle, with z along the normal. Moments are Hirshfeld's. A small v is a vacancy.", "notes": ["At the charge -2, r²SCAN+rVV10 didn't hold a further electron at the defect."], "host_values": {"lattice_constants_Å": {"HSE06": [3.66], "r²SCAN+rVV10": [3.655], "rev-vdW-DF2": [3.683]}, "bonds_in_HSE06_Å": {"Sn–S": [2.56]}, "band_gap_eV": {"HSE06": 2.52, "screened hybrid": 3.58, "r²SCAN+rVV10": 1.95, "rev-vdW-DF2": 1.48, "r²SCAN+rVV10 with spin–orbit coupling": 1.96, "G₀W₀ from r²SCAN, on HSE06's structure": 3.38}, "valence_band_from_the_vacuum_eV": {"HSE06": -7.44, "screened hybrid": -8.03, "r²SCAN+rVV10": -7.11, "rev-vdW-DF2": -6.95, "r²SCAN+rVV10 with spin–orbit coupling": -7.11}, "static_screening_length_in_r²SCAN+rVV10_Å": 46.2, "carriers_trapped_by_the_perfect_sheet": {"about": "In the same cells and methods, the sheet with no defect was searched for a pair of holes or of electrons that traps itself, from joined atoms and broken bonds, and in HSE06 for a single carrier, from a few distortions. A positive depth means that they are lower trapped than in the band, and a negative one that the state is metastable. No barrier to trapping was calculated, and none of this was checked against a measurement.", "states": [{"carriers": "two holes", "structure_in_HSE06": "Of the host's atoms, these have drawn together: S–S from 3.66 to 2.11 Å. Of the host's atoms, these have drawn apart: S–Sn from 2.56 to 3.73 Å and S–Sn from 2.56 to 3.74 Å. The sheet bends by 0.2 Å across the cell.", "transition": "(+2/0)", "above_the_valence_band_eV": {"HSE06": 0.08, "screened hybrid": 0.51, "r²SCAN+rVV10": -0.37}}]}, "formation_energy_eV_per_formula_unit": {"HSE06": -1.36, "r²SCAN+rVV10": -1.38, "rev-vdW-DF2": -1.11}}, "formation_energy_when_neutral_eV": {"from fcc Al, H₂ gas and α-Sn": {"HSE06": -1.58, "r²SCAN+rVV10": -1.42, "rev-vdW-DF2": -1.44}, "on the two limits": "They are lower bounds, since a guest's own compounds with the host's elements may form first, which can raise them by several eV.", "Sn-rich, with Al from fcc Al and H from H₂ gas": {"HSE06": -1.58, "r²SCAN+rVV10": -1.42, "rev-vdW-DF2": -1.44}, "S-rich, with Al from fcc Al and H from H₂ gas": {"HSE06": -2.94, "r²SCAN+rVV10": -2.8, "rev-vdW-DF2": -2.55}}, "energy_to_part_it_into_its_two_neutral_defects_eV": {"HSE06": 2.24, "r²SCAN+rVV10": 2.14, "rev-vdW-DF2": 1.71}, "charge_with_the_Fermi_level_at_mid_gap": {"HSE06": "0", "screened hybrid": "0", "r²SCAN+rVV10": "0", "rev-vdW-DF2": "0"}, "charges_stable_within_the_gap": {"HSE06": [2, 0], "screened hybrid": [2, 0, -1]}, "charge_transition_levels": [{"transition": "(+2/+1)", "from_the_vacuum_eV": {"HSE06": -6.97, "screened hybrid": -7.17, "r²SCAN+rVV10": -7.2, "rev-vdW-DF2": -7.06, "r²SCAN+rVV10 with spin–orbit coupling": -7.2}, "above_the_valence_band_eV": {"HSE06": 0.48, "screened hybrid": 0.86, "r²SCAN+rVV10": -0.08, "rev-vdW-DF2": -0.11, "r²SCAN+rVV10 with spin–orbit coupling": -0.08}, "below_the_conduction_band_eV": {"HSE06": 2.05, "screened hybrid": 2.73, "r²SCAN+rVV10": 2.04, "rev-vdW-DF2": 1.6, "r²SCAN+rVV10 with spin–orbit coupling": 2.04}, "notes_on_the_results": {"caution": ["In HSE06 the charge +1 is never the lowest (negative U)."]}}, {"transition": "(+1/0)", "from_the_vacuum_eV": {"HSE06": -7.33, "screened hybrid": -7.39, "r²SCAN+rVV10": -7.32, "rev-vdW-DF2": -7.24, "r²SCAN+rVV10 with spin–orbit coupling": -7.32}, "above_the_valence_band_eV": {"HSE06": 0.12, "screened hybrid": 0.63, "r²SCAN+rVV10": -0.2, "rev-vdW-DF2": -0.3, "r²SCAN+rVV10 with spin–orbit coupling": -0.21}, "below_the_conduction_band_eV": {"HSE06": 2.41, "screened hybrid": 2.95, "r²SCAN+rVV10": 2.16, "rev-vdW-DF2": 1.78, "r²SCAN+rVV10 with spin–orbit coupling": 2.16}, "notes_on_the_results": {"caution": ["In HSE06 and the screened hybrid the perfect sheet's own level for trapped holes is deeper than this one or within 0.2 eV of it, so in this step the defect holds them little better, if at all. In HSE06 the charge +1 is never the lowest (negative U)."]}}, {"transition": "(0/-1)", "from_the_vacuum_eV": {"HSE06": -4.6, "screened hybrid": -4.61}, "above_the_valence_band_eV": {"HSE06": 2.84, "screened hybrid": 3.41}, "below_the_conduction_band_eV": {"HSE06": -0.32, "screened hybrid": 0.17}}, {"transition": "(+2/0)", "from_the_vacuum_eV": {"HSE06": -7.15, "screened hybrid": -7.28, "r²SCAN+rVV10": -7.26, "rev-vdW-DF2": -7.15, "r²SCAN+rVV10 with spin–orbit coupling": -7.26}, "above_the_valence_band_eV": {"HSE06": 0.3, "screened hybrid": 0.74, "r²SCAN+rVV10": -0.14, "rev-vdW-DF2": -0.21, "r²SCAN+rVV10 with spin–orbit coupling": -0.14}, "below_the_conduction_band_eV": {"HSE06": 2.23, "screened hybrid": 2.84, "r²SCAN+rVV10": 2.1, "rev-vdW-DF2": 1.69, "r²SCAN+rVV10 with spin–orbit coupling": 2.1}}], "agreement_of_the_methods": "HSE06, r²SCAN+rVV10 and rev-vdW-DF2 agree on the sign of the formation energy from the elements, and span 0.16 eV, or 10% of the largest. HSE06, screened hybrid, r²SCAN+rVV10 and rev-vdW-DF2 agree on its charge at mid-gap. From the vacuum, the 4 functionals' (+2/+1) levels span 0.23 eV, or 9% of HSE06's gap. From the vacuum, the 4 functionals' (+1/0) levels span 0.15 eV, or 6% of HSE06's gap. From the vacuum, the 2 functionals' (0/-1) levels span 0.01 eV, or 0% of HSE06's gap. From the vacuum, the 4 functionals' (+2/0) levels span 0.13 eV, or 5% of HSE06's gap.", "states": [{"charge": 2, "method": "HSE06", "net_spin_μB": 0, "structure": "One S lies 0.90 Å inwards and 0.61 Å sideways from a site of S, with 1 S at 2.10 Å, 1 Al at 2.26 Å and 2 Sn at 2.86 and 2.90 Å. One Al lies 0.75 Å along the normal and 0.72 Å sideways from a site of Sn, with 4 S at 2.22, 2.24 and 2.26 (×2) Å. From it, that site's other neighbours are 2 S at 3.08 and 3.81 Å. One H lies 1.17 Å beyond the sheet's outer plane of atoms, leaning from its nearest atom, with 1 S at 1.35 Å. The two sites are 2.56 Å apart. The sheet bends by 0.4 Å across the cell. The Al and the H are 5.10 Å apart.", "Bader_charges_e": ["S -0.73", "Al +2.34", "H +0.05"], "one_electron_levels_in_the_gap_eV": {"HSE06": ["2.33: empty, 64% on S, 34% on Sn"], "r²SCAN+rVV10 with spin–orbit coupling": ["1.74 (×2): empty"]}, "charge_correction_eV": 2.45, "nearest_atoms": ["S 1.09 -0.81 -0.48", "Al 0.95 1.42 -0.84", "H -2.04 -0.62 2.75", "S -1.03 -0.32 1.91", "S 2.39 -0.45 1.14", "S -1.06 1.84 -1.68", "S 0.99 2.68 1.04", "S 2.90 1.88 -1.85", "S -4.55 -0.30 1.53", "Sn -0.95 -2.51 0.57", "Sn 3.07 -2.73 0.40", "Sn -2.73 0.75 0.06", "Sn -0.90 3.96 -0.18", "Sn 2.84 3.96 -0.25", "S -2.81 -3.59 1.78", "S -2.48 -1.44 -1.15", "S -0.80 -4.43 -1.11", "S 1.05 -3.54 1.74", "S 4.53 -1.56 -1.37", "S 2.80 -4.56 -1.22", "S 0.95 5.00 -1.63", "Sn 4.65 0.73 -0.32", "S -2.64 2.87 1.39"], "next_states_found": [{"higher_by_eV": {"HSE06": 0.06}, "net_spin_μB": 0, "structure": "One Al lies 0.84 Å along the normal and 0.70 Å sideways from a site of Sn, with 4 S at 2.22, 2.24 and 2.27 (×2) Å. From it, that site's other neighbours are 2 S at 3.06 and 4.10 Å. One H lies 1.84 Å along the normal and 1.17 Å sideways from a site of Sn, with 1 S at 1.35 Å. Of the host's atoms, these have drawn together: S–S from 3.59 to 2.10 Å. The sheet bends by 0.4 Å across the cell. The Al and the H are 3.25 Å apart."}]}, {"charge": 1, "method": "HSE06", "net_spin_μB": 1, "structure": "One Al lies 0.33 Å along the normal and 0.41 Å sideways from a site of Sn, with 5 S at 2.28, 2.33 (×2), 2.38 and 2.48 Å. From it, that site's other neighbours are 1 S at 3.35 Å. One H lies 1.08 Å beyond the sheet's outer plane of atoms, leaning from its nearest atom, with 1 S at 1.35 Å. Around a taken site of Sn, S–S has closed from 3.59 to 2.94 Å. The sheet bends by 0.2 Å across the cell. The Al and the H are 4.68 Å apart.", "largest_moments_μB": ["S 0.46", "S 0.45"], "Bader_charges_e": ["Al +2.34", "H +0.06"], "one_electron_levels_in_the_gap_eV": {"HSE06": ["1.37: down, empty, 93% on S, 5% on Sn"], "r²SCAN+rVV10 with spin–orbit coupling": ["0.60: empty"]}, "charge_correction_eV": 0.62, "nearest_atoms": ["Al 1.59 0.86 -0.32", "H -1.59 -0.86 2.65", "S -0.75 -0.25 1.80", "S -0.47 1.82 -1.06", "S 1.15 2.77 1.20", "S 3.09 1.94 -1.65", "S 1.12 -1.16 -1.35", "S 2.97 -0.07 1.31", "S -2.49 -3.37 1.53", "S -4.39 -0.19 1.62", "Sn -0.65 -2.31 0.10", "Sn -2.54 0.88 0.28", "Sn 4.89 0.89 -0.11", "Sn 3.02 -2.26 -0.01", "Sn 3.03 4.05 -0.21", "Sn -0.69 4.16 0.07", "S 1.20 -3.33 1.49"], "next_states_found": [{"higher_by_eV": {"HSE06": 0.79}, "net_spin_μB": 1, "structure": "One Al lies 0.81 Å along the normal and 0.72 Å sideways from a site of Sn, with 4 S at 2.22 (×2) and 2.27 (×2) Å. From it, that site's other neighbours are 2 S at 3.04 and 3.78 Å. One H lies 1.08 Å beyond the sheet's outer plane of atoms, leaning from its nearest atom, with 1 S at 1.35 Å. Of the host's atoms, these have drawn together: S–S from 3.59 to 2.09 Å. Of the host's atoms, these have drawn apart: S–Sn from 2.56 to 3.02 Å. The sheet bends by 0.3 Å across the cell. The Al and the H are 5.06 Å apart."}]}, {"charge": 0, "method": "HSE06", "net_spin_μB": 0, "structure": "One Al lies 0.22 Å along the normal and 0.31 Å sideways from a site of Sn, with 5 S at 2.30 and 2.42 (×4) Å. From it, that site's other neighbours are 1 S at 3.19 Å. One H lies 1.08 Å beyond the sheet's outer plane of atoms, leaning from its nearest atom, with 1 S at 1.34 Å. The Al and the H are 4.52 Å apart.", "Bader_charges_e": ["Al +2.33", "H +0.05"], "one_electron_levels_in_the_gap_eV": {"HSE06": [], "r²SCAN+rVV10 with spin–orbit coupling": []}, "nearest_atoms": ["Al 1.54 0.89 -0.19", "H -1.54 -0.89 2.60", "S -0.67 -0.39 1.71", "S 3.16 1.82 -1.55", "S -0.47 1.66 -1.27", "S 1.20 -1.23 -1.28", "S 3.04 -0.19 1.37", "S 1.35 2.74 1.36", "S -2.40 -3.52 1.50", "S -4.25 -0.32 1.50", "Sn -0.56 -2.45 0.07", "Sn -2.41 0.75 0.08", "Sn 4.94 0.76 -0.04", "Sn 3.12 3.90 -0.05", "Sn -0.50 3.85 0.04", "Sn 3.08 -2.35 0.04"], "next_states_found": [{"higher_by_eV": {"HSE06": 0.07}, "net_spin_μB": 0, "structure": "One Al lies 0.30 Å along the normal and 0.29 Å sideways from a site of Sn, with 5 S at 2.30, 2.40 (×2) and 2.44 (×2) Å. From it, that site's other neighbours are 1 S at 3.55 Å. One H lies 1.79 Å along the normal and 1.17 Å sideways from a site of Sn, with 1 S at 1.35 Å. The Al and the H are 2.59 Å apart."}]}, {"charge": -1, "method": "HSE06", "net_spin_μB": 1, "structure": "One Al lies 0.11 Å sideways from a site of Sn, with 6 S at 2.43 (×3), 2.46, 2.48 and 2.50 Å. One H lies 1.00 Å beyond the sheet's outer plane of atoms, leaning from its nearest atom, with 1 S at 1.35 Å. The Al and the H are 3.12 Å apart.", "largest_moments_μB": ["Sn 0.19", "S 0.11", "S 0.09", "S 0.09", "S 0.08"], "Bader_charges_e": ["Al +2.35", "H +0.04"], "one_electron_levels_in_the_gap_eV": {"HSE06": ["2.07: up, filled, 65% on S, 33% on Sn", "0.12: down, filled, 92% on S, 7% on Sn"]}, "charge_correction_eV": 0.57, "nearest_atoms": ["Al 0.99 0.00 0.05", "H -0.99 0.00 2.46", "S -0.79 -0.95 1.53", "S 0.93 -2.01 -1.31", "S 2.69 0.94 -1.38", "S 0.95 1.99 1.44", "S -0.81 0.94 -1.37", "S 2.69 -1.06 1.48", "S -2.74 2.04 1.46", "Sn -2.70 -0.05 -0.04", "Sn 2.74 3.05 0.01", "Sn 4.52 -0.08 0.05", "Sn -0.86 3.04 0.01", "Sn 2.70 -3.18 0.08", "Sn -0.89 -3.39 -0.14", "S -4.53 -1.13 1.44"]}], "lowest_neutral_shapes_of_the_search": [{"method": "r²SCAN+rVV10, roughly, in the small cell", "above_the_lowest_eV": 0.0, "net_spin_μB": 0, "structure": "One Al lies 0.24 Å along the normal and 0.30 Å sideways from a site of Sn, with 5 S at 2.30, 2.41 (×2) and 2.43 (×2) Å. From it, that site's other neighbours are 1 S at 3.19 Å. One H lies 1.05 Å beyond the sheet's outer plane of atoms, leaning from its nearest atom, with 1 S at 1.35 Å. The Al and the H are 4.53 Å apart."}, {"method": "r²SCAN+rVV10, roughly, in the small cell", "above_the_lowest_eV": 0.08, "net_spin_μB": 0, "structure": "One Al lies 0.31 Å along the normal and 0.29 Å sideways from a site of Sn, with 5 S at 2.30, 2.40 (×2) and 2.45 (×2) Å. From it, that site's other neighbours are 1 S at 3.53 Å. One H lies 1.78 Å along the normal and 1.15 Å sideways from a site of Sn, with 1 S at 1.35 Å. The Al and the H are 2.57 Å apart."}], "run_times": ["r²SCAN+rVV10 single point in our DFT code (36 atoms): 12 s on 4 vCPUs (AMD EPYC).", "r²SCAN+rVV10 rough relaxations of the search, up to eight in turn, in our DFT code, 19 runs (37 atoms): 62 to 1,315 s each on 4 vCPUs (AMD EPYC 9755).", "relaxations with a learned potential, and not DFT (37 atoms): 7 s on one shared H100.", "r²SCAN+rVV10 single point in our DFT code, 5 runs (108 to 109 atoms): 35 to 148 s each on 16 vCPUs (AMD EPYC, AMD EPYC 9755, Intel Xeon 6975P-C).", "r²SCAN+rVV10 relaxation in our DFT code, 15 runs (109 atoms): 149 to 807 s each on 16 vCPUs (AMD EPYC 9755, Intel Xeon 6975P-C).", "HSE06 single point in our DFT code (108 atoms): 15 s on one H200.", "HSE06 relaxation in our DFT code, 12 runs (109 atoms): 15 to 40 s each on one H100.", "HSE06 search for a lower electronic state in our DFT code, 6 runs (109 atoms): 33 to 52 s each on one H100.", "r²SCAN+rVV10 search for a lower electronic state in our DFT code, 6 runs (109 atoms): 222 to 359 s each on 16 vCPUs (AMD EPYC 9755, Intel Xeon Platinum 8375C).", "screened hybrid single point in our DFT code (108 atoms): 28 s on one H200.", "screened hybrid single point with a search for a lower electronic state in our DFT code, 4 runs (109 atoms): 46 to 120 s each on one H100.", "rev-vdW-DF2 single point in our DFT code (108 atoms): 37 s on 16 vCPUs (AMD EPYC).", "rev-vdW-DF2 relaxation with a search for a lower electronic state in our DFT code, 4 runs (109 atoms): 163 to 680 s each on 16 vCPUs (AMD EPYC 9755, Intel Xeon 6975P-C).", "r²SCAN+rVV10 spin–orbit single point in our DFT code (108 atoms): 14 s on one H200.", "r²SCAN+rVV10 spin–orbit single point with a search for a lower electronic state in our DFT code, 3 runs (109 atoms): 14 to 30 s each on one H100."]}